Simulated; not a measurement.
{"formula": "NaPaCl5", "space_group": "C2/c", "property": "effective masses", "method": {"name": "r²SCAN+rVV10 without spin–orbit coupling or phonons, as the bare bands' conductivity masses, averaged over each edge's carriers at 300 K", "program": "The DFT code and BoltzTraP2 26.3.1"}, "notes": ["A carrier's mass is the harmonic mean over directions.", "The distance to the next band is the least at one k-point, among the states within 0.1 eV of the edge.", "The moments are held in their order, which a real crystal may have lost at 300 K. Another order, even of nearly the same energy, can halve or double a heavy mass.", "Values are capped at 50 mₑ. A heavier mass is only rough, and the interpolation's noise can make it far too light.", "In reality an actinide's 5f bands are much changed by spin–orbit coupling and by correlation, which are left out, so the figures for any edge that is made of them are only a rough guide.", "Coordinates of k are in the reciprocal axes of the conventional cell.", "The remaining notes are on the crystal's structure and ground state.", "Few compounds of Pa have been made, so a missing competing phase is likelier than usual.", "A partly filled 5f shell has several states in r²SCAN, and a calculation can end in one that is up to 0.1 eV per atom above the lowest, with another gap and another ranking of the magnetic orders.", "r²SCAN puts the filled 5f levels of protactinium too high and the empty ones too low, so the real gap may be much wider than r²SCAN's, as it was by 1.5 to 2 eV in our tests of three dioxides.", "With spin–orbit coupling a gap in r²SCAN+rVV10 is usually too narrow, so it needn't be nearer the real one than the gap without.", "r²SCAN+rVV10 can choose the wrong magnetic order, or give one to a crystal that really has none."], "caution": "Some of these results are doubtful; see the notes after them.", "structure": {"cell": {"a": 11.465, "b": 8.058, "c": 10.402, "beta": 116.22}, "sites": [["Na", "4e", 0, 0.4808, 0.25], ["Pa", "4a", 0, 0, 0], ["Cl", "4e", 0, 0.1129, 0.25], ["Cl", "8f", 0.0729, 0.2998, 0.9731], ["Cl", "8f", 0.2397, 0.0935, 0.6446]], "relaxed_in": "r²SCAN+rVV10", "starting_structure": "a calculated one from the Alexandria database"}, "values": {"electron_mass_mₑ": "over 50", "electron_masses_by_direction_mₑ": {"at 5° from c": 48, "at 5° from the normal to the bc plane": "over 50", "along b": "over 50"}, "electron_density_of_states_mass_mₑ": 21, "effective_density_of_conduction_states_at_300_K_per_cm3": 2.4e+21, "conduction_bottom_at": "zone-boundary point k = (0.5, 0.5, 0)", "distance_to_the_next_conduction_band_of_its_spin_eV": 0.16, "hole_mass_mₑ": "over 50", "hole_masses_by_direction_mₑ": {"along a": "over 50", "along b": "over 50", "normal to the ab plane": "over 50"}, "hole_density_of_states_mass_mₑ": 31, "effective_density_of_valence_states_at_300_K_per_cm3": 4.4e+21, "valence_top_at": "zone-boundary point k = (0.5, 0.5, −0.5)", "distance_to_the_next_valence_band_of_its_spin_eV": 2.84}, "ground_state": {"method": "r²SCAN+rVV10", "program": "dft", "energy_above_hull_meV_per_atom": 72, "magnetic_order": "antiferromagnetic", "kind_of_order_is_decided_in_this_method": false}, "notes_on_the_results": {"notes": ["The conduction band comes within 0.02 eV of its bottom at the zone-boundary point k = (0.5, 0.5, 0) too.", "Electrons, whose edge lies at the zone-boundary point k = (0.5, 0.5, 0): 47.5 mₑ at 5° from c, 200 at 5° from the normal to the bc plane and 290 along b, with a harmonic mean of 100. Their band comes within 0.02 eV of that edge at the zone-boundary point k = (0.5, 0.5, 0), where the gap counts as direct. Their density-of-states mass, with all bands and valleys, is 20.7 mₑ. At the edge's own wavevector, the next band of its spin lies 0.20 eV higher. Among the states within 0.1 eV of the edge, that vertical distance falls to about 0.16 eV.", "The valence band comes within 0.02 eV of its top at the zone-boundary point k = (0.5, 0.5, 0) too.", "Holes, whose edge lies at the zone-boundary point k = (0.5, 0.5, −0.5): 9500 mₑ along a, 19000 along b and over 100000 normal to the ab plane, with a harmonic mean of 18000. Their band comes within 0.02 eV of that edge at the zone-boundary point k = (0.5, 0.5, 0), where the gap counts as direct. Their density-of-states mass, with all bands and valleys, is 31.2 mₑ. At the edge's own wavevector, the next band of its spin lies 2.88 eV lower. Among the states within 0.1 eV of the edge, that vertical distance falls to about 2.84 eV.", "The gap of these bands, 1.16 eV, is well under HSE06's, 3.32, so their edges may be other states than the real ones, or have other shapes.", "The remaining notes are on the crystal's structure and ground state.", "The ground state's moments on protactinium are the spins alone, without the orbital moments that spin–orbit coupling brings. The real moments on protactinium, and their order, may be quite different, or they may vanish.", "The magnetic order is undecided, since the lowest states are too close to rank with confidence.", "The gap depends on the order: in r²SCAN+rVV10 and on the same k-points, another state, with a net moment of 1.0 μB per formula unit, has a gap that is 0.12 eV narrower."], "on_the_method": {"known_error": "We have no test on magnets or on bands as narrow as its electrons' and holes', whose masses depend strongly on the functional, and whose real carriers often hop as small polarons."}}, "run_times": {"this_property": ["r²SCAN+rVV10 single point with band energies, 4 runs (14 atoms, 98 k-points, spin-polarised): from 48 s (bands at 74 k-points) to 95 s (bands at 320 k-points) on 16 vCPUs (Intel Xeon), summing to 4.6 min.", "BoltzTraP2, band interpolation and Boltzmann transport (14 atoms, 12 bands, 74 irreducible k-points): 5 s on 4 vCPUs (AMD EPYC).", "Together these used 74 vCPU-minutes."]}}